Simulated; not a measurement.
{"formula": "Cr3(P2O7)2", "space_group": "P-1", "property": "magnetic ordering temperature, exchange couplings and magnons", "method": {"name": "r²SCAN+U (U = 1 eV on Cr) fit to collinear orders' energies, with a classical Monte Carlo", "program": "The DFT code and UppASD 6.0.2", "known_error": "On oxides and fluorides with a U it was mostly too low, and came within a quarter of the measured ordering temperature for 7 of 9 in our first test but only 1 of 11 in a second, where it gave 0.1 to 2 times the measured one, and it was far too high for a ferromagnetic iodide."}, "notes": ["The couplings are from the energies of collinear orders, with the relaxed crystal held. 27 runs were made, in cells of up to 42 atoms. The k-meshes have 24 to 48 points.", "The magnons are from linear spin-wave theory without anisotropy.", "The Curie–Weiss temperature is much rougher than an ordering temperature, and can have the wrong sign where couplings compete.", "A coupling's neighbours are the number of such pairs that an atom of its first site has, on average.", "With a U the couplings and magnons may still be too strong. Classical spins order too low, which can hide that in the temperature.", "An element's sites are numbered as they come in the structure.", "The remaining notes are on the crystal's structure and ground state.", "A crystal with this formula and space group has been made, but this one began from another, predicted structure, and needn't have the same arrangement of atoms.", "In our tests on oxides, the gap in r²SCAN with a U missed measured ones by 0.5 eV on average, and was about as often too wide as too narrow.", "r²SCAN+U can choose the wrong magnetic order, or give one to a crystal that really has none."], "caution": "Some of these results are doubtful; see the notes after them.", "values": {"neel_temperature_K": 13, "mean_field_temperature_K": 29, "curie_weiss_temperature_K": 20, "model_keeps_the_order": true, "magnon_bandwidth_meV": 8.1, "fastest_magnon_speed_km_per_s": 0.62, "slowest_magnon_speed_km_per_s": 0.33, "mean_spins_with_what_they_induce_μB": {"Cr1": 4.0, "Cr2": 3.0}, "chief_couplings": [{"pair": "Cr2–Cr2", "distance_Å": 3.12, "neighbours": 1, "spins": "parallel", "J_meV": 0.72}, {"pair": "Cr2–Cr2", "distance_Å": 4.58, "neighbours": 1, "spins": "opposed", "J_meV": 0.27}, {"pair": "Cr2–Cr2", "distance_Å": 5.06, "neighbours": 1, "spins": "opposed", "J_meV": -1.95}, {"pair": "Cr2–Cr2", "distance_Å": 5.27, "neighbours": 1, "spins": "parallel", "J_meV": -0.73}, {"pair": "Cr2–Cr2", "distance_Å": 5.32, "neighbours": 2, "spins": "opposed", "J_meV": -0.41}, {"pair": "Cr1–Cr2", "distance_Å": 3.62, "neighbours": 2, "spins": "parallel", "J_meV": 3.84}, {"pair": "Cr1–Cr2", "distance_Å": 4.97, "neighbours": 2, "spins": "parallel", "J_meV": 0.36}, {"pair": "Cr1–Cr2", "distance_Å": 5.1, "neighbours": 2, "spins": "opposed", "J_meV": 0.11}, {"pair": "Cr1–Cr2", "distance_Å": 6.15, "neighbours": 2, "spins": "opposed", "J_meV": 0.01}, {"pair": "Cr1–Cr2", "distance_Å": 6.28, "neighbours": 2, "spins": "parallel", "J_meV": 0.31}, {"pair": "Cr1–Cr1", "distance_Å": 5.32, "neighbours": 2, "spins": "opposed", "J_meV": 0.1}]}, "structure": {"cell": {"a": 5.317, "b": 6.916, "c": 7.201, "alpha": 79.07, "beta": 79.9, "gamma": 71.39}, "sites": [["Cr", "1a", 0, 0, 0], ["Cr", "2i", 0.1901, 0.5138, 0.31], ["P", "2i", 0.2243, 0.7318, 0.6595], ["P", "2i", 0.3283, 0.3459, 0.9131], ["O", "2i", 0.0848, 0.9381, 0.7198], ["O", "2i", 0.0594, 0.6506, 0.5469], ["O", "2i", 0.2269, 0.5871, 0.8606], ["O", "2i", 0.1284, 0.2657, 0.8424], ["O", "2i", 0.3079, 0.3138, 0.1276], ["O", "2i", 0.3827, 0.7191, 0.1807], ["O", "2i", 0.5106, 0.681, 0.564]], "relaxed_in": "r²SCAN+U (U = 1 eV on Cr)", "starting_structure": "a calculated one from the Materials Project"}, "ground_state": {"method": "r²SCAN+U", "program": "dft", "energy_above_hull_meV_per_atom": 95, "magnetic_order": "antiferromagnetic"}, "notes_on_the_results": {"notes": ["They are fitted to E = −Σ J e·e over pairs of unit vectors, so a positive J favours parallel spins. There are 16 couplings, out to 7.0 Å, which take in those of longer bonds. Of the couplings, 5 are too small to tell from none, and taken as none. The fit has no separate term for one bond within that reach, at 6.70 Å, so its coupling is either missing or taken in by others. The fit misses the energies by 0.01 meV per spin, where those energies span 7.9 meV per spin.", "All of one atom's couplings add up to: Cr1 +8.57, Cr2 +6.88 meV. In such a sum each counts as positive where it favours this order. In the model, parallel spins lie 1.4 meV per spin above this order, with the structure held.", "In the model this order is stable against every small turn, so no spiral, canting or other order lies lower.", "With the same couplings, quantum spins that all had one S would have mean-field and Curie–Weiss temperatures (S + 1)/S times as large as these classical ones. But the model's moments differ in size, and if the real spins do too, no such factor holds.", "The remaining notes are on the crystal's structure and ground state.", "The crystal's relaxation moved far from the starting structure.", "Another structure of this formula, one from the Materials Project in space group P-1 too but with its atoms arranged differently, lies 89 meV per atom below the crystal."]}, "run_times": {"this_property": ["r²SCAN+U single point, 27 runs (spin-polarised): from 11 s to 97 s (both of those: 42 atoms, 24 k-points) on 16 vCPUs, summing to 15 min.", "UppASD, classical Heisenberg Monte Carlo temperature scan with the model's ground state and spin waves (6 spins and 34 couplings per cell, supercells of some thousands of spins): 13 s on 16 vCPUs (Intel Xeon).", "Together these used 4.0 vCPU-hours."]}}